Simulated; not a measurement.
{"formula": "LiTlNpSe3", "space_group": "Cmcm", "property": "orbital make-up of the electronic states", "method": {"name": "r²SCAN+rVV10, with Löwdin's projections of the states", "program": "our DFT code", "known_error": "In our tests on 61 crystals, our DFT code and VASP agreed within 0.05 eV on a centre and 1 point on a share nine times in ten, but another choice of orbitals often changes a share by 10 to 60% of itself, and typically moves a centre by 0.1 eV, or by 0.3 for an early metal's d and 0.7 for a metal's p."}, "notes": ["Our DFT code projects the states on free atoms' orbitals, made orthogonal by Löwdin's method, and our own script averages over energy, so counts and shares are approximate.", "A shell's centre is the mean energy of the middle 80% of its filled states, over all its element's atoms, and its marks are the means around their 10% and 90% points. Its count includes its share of the bonds, so a formally empty shell has one too.", "Energies are from the valence-band top, and states are counted down to −12 eV, or −17 for Tl 6s, Tl 6p, Np 6d and Se 4p. A shell may have gaps between its marks, so its centre is a mean and needn't be a level. Weight in a distant band can pull a mark far out, and the centre too.", "In reality the 5f states of Np are much changed by spin–orbit coupling and by correlation, which are left out, so their figures are only a rough guide.", "The shares of the highest filled and the lowest empty state are means over any states that are degenerate with them. Those within 0.3 eV can differ, since a flatter band nearby can outweigh that state.", "The rest of the states lies in shells that aren't named, such as most elements' outer s, or in no orbital, as between the atoms. Most metals' empty p shells aren't projected on, so their neighbours' counts and shares take in part of that weight.", "The d shell of Np is wide enough to take in part of the neighbours' states, so its weight in the filled states can be too high.", "These states are calculated without spin–orbit coupling, which would split Se 4p and Tl 6p, and could mix or swap the make-up of the band edges.", "The remaining notes are on the crystal's structure and ground state.", "A partly filled 5f shell has several states in r²SCAN, and a calculation can end in one that is up to 0.1 eV per atom above the lowest, with another gap and another ranking of the magnetic orders.", "The ground state's moments on neptunium are the spins alone, without the orbital moments that spin–orbit coupling brings. The real moments on neptunium, and their order, may be quite different, or they may vanish.", "r²SCAN puts the filled 5f levels of neptunium too high and the empty ones too low, so the real gap may be much wider than r²SCAN's. The ground state leaves out spin–orbit coupling, which may narrow or close its gap.", "r²SCAN+rVV10 can choose the wrong magnetic order, or give one to a crystal that really has none."], "caution": "The crystal's structure or ground state is in some doubt; see the notes after the results.", "structure": {"cell": {"a": 4.198, "b": 13.794, "c": 10.937}, "sites": [["Li", "4c", 0, 0.4539, 0.25], ["Tl", "4c", 0, 0.7366, 0.25], ["Np", "4a", 0, 0, 0], ["Se", "4c", 0, 0.0575, 0.25], ["Se", "8f", 0, 0.3682, 0.0481]], "relaxed_in": "r²SCAN+rVV10", "starting_structure": "a calculated one from the Open Quantum Materials Database"}, "values": {"filled_shells": {"Tl 6s": {"electrons_per_atom": 1.9, "centre_eV": -4.19, "lower_mark_eV": -5.3, "upper_mark_eV": -1.0}, "Tl 6p": {"electrons_per_atom": 0.9, "centre_eV": null, "lower_mark_eV": null, "upper_mark_eV": -1.2}, "Np 6d": {"electrons_per_atom": 2.3, "centre_eV": null, "lower_mark_eV": null, "upper_mark_eV": -1.3}, "Np 5f": {"electrons_per_atom": 3.9, "centre_eV": -0.85, "lower_mark_eV": -1.8, "upper_mark_eV": -0.3}, "Se 4p": {"electrons_per_atom": 4.5, "centre_eV": -1.83, "lower_mark_eV": -3.3, "upper_mark_eV": -0.7}}, "shares_within_0.3_eV_of_the_valence_band_top_percent": {"Np 5f": 51, "Se 4p": 41, "Tl 6s": 3, "Np 6d": 2, "Tl 6p": 1, "the rest": 2}, "shares_within_0.3_eV_of_the_conduction_band_bottom_percent": {"Np 5f": 89, "Se 4p": 5, "Np 6d": 3, "Tl 6p": 1, "the rest": 2}, "shares_of_the_highest_filled_state_percent": {"Np 5f": 48, "Se 4p": 44, "Tl 6s": 3, "Tl 6p": 2, "the rest": 2}, "shares_of_the_lowest_empty_state_percent": {"Np 5f": 94, "Tl 6p": 2, "Se 4p": 2, "the rest": 2}, "other_spins_edge_below_the_valence_band_top_eV": 0.18, "other_spins_edge_above_the_conduction_band_bottom_eV": 1.0, "top_and_bottom_have_opposite_spins": false}, "ground_state": {"method": "r²SCAN+rVV10", "program": "our DFT code", "energy_above_hull_meV_per_atom": 16, "magnetic_order": "ferromagnetic", "kind_of_order_is_decided_in_this_method": false}, "notes_on_the_results": {"notes": ["Part of Tl 6p lies far down, among the s bands, which pull its lower mark down to −11.9 eV, and can pull its centre too, which comes out at −3.66 eV, so neither is given as a value.", "Part of Np 6d lies far down, among the s bands, which pull its lower mark down to −12.0 eV, and can pull its centre too, which comes out at −3.58 eV, so neither is given as a value.", "The remaining notes are on the crystal's structure and ground state.", "The magnetic order is undecided, since the states that were compared may fill their orbitals differently."]}, "run_times": {"this_property": ["Our DFT code, r²SCAN+rVV10 single point with density of states (12 atoms, 147 k-points, 980-point k-mesh for the density of states, spin-polarised): 6.4 min on 16 vCPUs (Intel Xeon)."]}}